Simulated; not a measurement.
{"formula": "In8Bi", "space_group": "I4/mmm", "property": "Bader charges", "method": {"name": "r²SCAN, with Bader's analysis of the density", "program": "our DFT code", "known_error": "In our tests on over 100 crystals, our DFT code's and VASP's mean charges of an element differed by 0.01 e in the median, and by about 0.3 e at most, in perchlorates, where our DFT code's match a calculation with all the electrons."}, "notes": ["A Bader charge is not an oxidation state: in a salt it's usually smaller, and in an alloy it also counts how the atoms share the space.", "Our own script averages the atoms' charges, and gives any maximum of the density on a bond between two like atoms of a non-metal or metalloid to those atoms.", "Electrons between the atoms, as in an electride, count as an atom's unless the density has a maximum there.", "The values leave out spin–orbit coupling."], "values": {"mean_charges_e": {"In": 0.03, "Bi": -0.27}, "mean_basin_volumes_Å3": {"In": 26.7, "Bi": 32.2}}, "structure": {"cell": {"a": 9.547, "c": 5.398}, "sites": [["In", "8h", 0.333, 0.333, 0], ["In", "8i", 0.3377, 0, 0], ["Bi", "2a", 0, 0, 0]], "relaxed_in": "r²SCAN", "starting_structure": "a calculated one from the Alexandria database"}, "ground_state": {"method": "r²SCAN", "program": "our DFT code", "energy_above_hull_meV_per_atom": 58, "magnetic_order": "none"}, "run_times": {"this_property": ["Our DFT code, r²SCAN single point with Bader charges (9 atoms, 360 k-points): 22 s on 4 vCPUs (AMD EPYC)."]}}